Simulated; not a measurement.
{"formula": "MnPtHfO6", "space_group": "P4_2nm", "property": "electric field gradients and quadrupole couplings", "method": {"name": "r²SCAN+U (U = 1.7 eV on Mn)", "program": "dft", "known_error": "In our tests on 74 crystals, none a known magnet or with a U, 83 quadrupole couplings lay typically 10% from the measured ones, but small ones can be far off, and in four salts with nearly degenerate d orbitals Fe's Mössbauer splittings were mostly 1.6 to 3 times too large."}, "notes": ["The gradients are for atoms at rest. Vzz is the tensor's principal value of largest size. A coupling is the size of eQVzz/h, for the isotope's tabulated quadrupole moment Q (Stone, IAEA, INDC(NDS)-0833, 2021). A site's number counts its element's sites in the structure's order.", "Spin–orbit coupling is left out, which can move the gradients at and beside Pt and Hf. In our tests it moved some heavy elements' by next to nothing, and Bi's in Bi₂Se₃ by over half.", "The gradients are those of the magnetic state, whose order, uneven filling of the orbitals or slight distortion can give a site a gradient or an asymmetry that the structure's symmetry forbids. Where it makes a site's atoms differ, the largest is given. An NQR line leaves out the hyperfine field of that order, which would split it.", "The remaining notes are on the crystal's structure and ground state.", "In our tests on oxides, the gap in r²SCAN with a U missed measured ones by 0.5 eV on average, and was about as often too wide as too narrow.", "r²SCAN+U can choose the wrong magnetic order, or give one to a crystal that really has none."], "caution": "Some of these results are doubtful; see the notes after them.", "structure": {"cell": {"a": 4.623, "c": 9.202}, "sites": [["Mn", "2a", 0, 0, 0], ["Pt", "2a", 0, 0, 0.3369], ["Hf", "2a", 0, 0, 0.6658], ["O", "4c", 0.1834, 0.1834, 0.1615], ["O", "4c", 0.1935, 0.1935, 0.8425], ["O", "4c", 0.208, 0.208, 0.5011]], "relaxed_in": "r²SCAN+U (U = 1.7 eV on Mn)", "starting_structure": "a calculated one from the Alexandria database"}, "values": {"sites": {"Mn": {"Vzz_1e21_V_per_m2": 1.97, "asymmetry": 0.88, "Vzz_axis": "at right angles to c", "isotope": "55Mn", "quadrupole_coupling_size_MHz": 15.7, "highest_NQR_line_MHz": 4.23}, "Pt": {"Vzz_1e21_V_per_m2": null}, "Hf": {"Vzz_1e21_V_per_m2": -12.5, "asymmetry": 0.89, "isotope": "177Hf", "quadrupole_coupling_size_MHz": 1015, "highest_NQR_line_MHz": 199}, "O1": {"Vzz_1e21_V_per_m2": -11.3, "asymmetry": 0.85, "isotope": "17O", "quadrupole_coupling_size_MHz": 7.01, "highest_NQR_line_MHz": 1.9}, "O2": {"Vzz_1e21_V_per_m2": 12.4, "asymmetry": 0.73, "isotope": "17O", "quadrupole_coupling_size_MHz": 7.68, "highest_NQR_line_MHz": 2.12}, "O3": {"Vzz_1e21_V_per_m2": 13.0, "asymmetry": 0.7, "isotope": "17O", "quadrupole_coupling_size_MHz": 8.03, "highest_NQR_line_MHz": 2.23}}}, "ground_state": {"method": "r²SCAN+U", "program": "dft", "energy_above_hull_meV_per_atom": 67, "magnetic_order": "antiferromagnetic"}, "notes_on_the_results": {"notes": ["In 10²¹ V/m², Vzz comes out as −7.08 (asymmetry 0.45) at Pt. That isn't given as a value, since it's what is left of large parts that cancel, on which our codes have disagreed.", "By Löwdin's projections, Mn's d orbitals hold 4.93 electrons, and dxy + dx²−y² − (dxz + dyz)/2 − dz² is 0.00, with z along the axis of Vzz. These counts move charge from anions to cations, so they compare only between sites with like neighbours, and to about 0.03 electron. A positive imbalance makes Vzz more positive, but uneven p orbitals, which aren't counted, often outweigh it.", "Where the asymmetry is near 1, Vzz's sign and axis say little."]}, "run_times": {"this_property": ["r²SCAN+U single point with electric field gradients (36 atoms, 96 k-points, spin-polarised): 78 s on 16 vCPUs (AMD EPYC).", "r²SCAN+U single point (36 atoms, 96 k-points, spin-polarised): 99 s on 16 vCPUs (AMD EPYC).", "Together these used 47 vCPU-minutes."]}}